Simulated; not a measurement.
{"formula": "CsHgPd2F8", "space_group": "P-1", "property": "relaxed structure and formation energy", "method": {"name": "r²SCAN", "program": "dft", "known_error": "On oxides and halides in our tests, it missed measured formation enthalpies by 0.07 eV per atom and volumes by 1% on average. Its competing phases and elements may have used any of our builds. Put on one zero, their energies agreed within 0.13 meV per atom in nine of ten, but about one magnetic run in fifty ended in another state."}, "notes": ["The values with spin–orbit coupling rest on a further run, with no atom moved and the spins started along c. All the others leave it out.", "The hull is built from a list of measured and predicted phases of these elements, in the same method. Most of those were relaxed by a learned potential and then loosely by DFT, which in a few left the potential's cell as it was.", "In our tests the cohesive energies of 22 transition metals missed by 0.4 eV per atom on average, and a compound carries its elements' errors in proportion.", "A label such as F1 counts that element's sites, in the structure's order.", "The formation energy is relative to bcc Cs, solid Hg, fcc Pd (ferromagnetic in r²SCAN, unlike the real metal; the moments lower that metal by about 10 meV per Pd atom) and F₂ molecules.", "Our list of phases has no other structure of this formula, so none was compared.", "r²SCAN can choose the wrong magnetic order, or give one to a crystal that really has none."], "caution": "Some of these results are doubtful; see the notes after them.", "values": {"formation_energy_eV_per_atom": -1.729, "energy_above_hull_meV_per_atom": 89, "cohesive_energy_eV_per_atom": 3.09, "band_gap_eV": 0.31, "gap_is_direct": false, "least_direct_gap_eV": 0.36, "density_g_per_cm3": 5.46, "volume_Å3_per_atom": 17.69, "magnetic_order": "ferromagnetic", "kind_of_order_is_decided_in_this_method": false, "net_moment_μB_per_formula_unit": 1.0, "formation_energy_with_spin_orbit_eV_per_atom": -1.726, "band_gap_with_spin_orbit_eV": 0.28, "dimensions_of_bonding": 3, "is_polar": false, "nearest_neighbours_Å": {"Pd–F": 1.91, "Hg–F": 2.26, "Cs–F": 2.92}, "neighbours": {"Cs": "8 F at 2.92 to 3.20 Å", "Hg": "6 F (2 at 2.26, 2 at 2.32 and 2 at 2.46 Å) [2 more F at 2.84 Å]", "Pd": "5 F (4 at 1.91 to 1.98 and 1 at 2.46 Å) [PdF₄ square, angles 87 to 94°]", "F1 and F2": "1 Pd at 1.96 Å, 1 Hg at 2.26 to 2.32 Å (Pd–F–Hg 114 to 124°) and 1 Cs at 3.08 to 3.20 Å", "F3": "2 Pd at 1.98 and 2.46 Å and 1 Hg at 2.46 Å", "F4": "1 Pd at 1.91 Å and 2 Cs at 2.92 and 3.04 Å"}, "shortest_distances_of_other_pairs_Å": {"Hg–Pd": 3.59, "Pd–Pd": 3.66}, "lowest_mixture_of_other_formulas": [{"formula": "PdF2", "space_group": "Pa-3", "share_of_atoms": 0.375, "formation_energy_eV_per_atom": -1.412, "structure_is_from": "the Materials Project"}, {"formula": "Cs2PdF6", "space_group": "Fm-3m", "share_of_atoms": 0.375, "formation_energy_eV_per_atom": -2.358, "structure_is_from": "the Materials Project"}, {"formula": "HgF2", "space_group": "Fm-3m", "share_of_atoms": 0.25, "formation_energy_eV_per_atom": -1.614, "structure_is_from": "the Materials Project"}], "energy_above_that_mixture_meV_per_atom": 89}, "structure": {"cell": {"a": 4.445, "b": 5.182, "c": 9.328, "alpha": 94.08, "beta": 89.21, "gamma": 97.79}, "sites": [["Cs", "1a", 0, 0, 0], ["Hg", "1b", 0, 0, 0.5], ["Pd", "2i", 0.4878, 0.5086, 0.3045], ["F", "2i", 0.111, 0.2656, 0.3188], ["F", "2i", 0.1382, 0.2467, 0.7119], ["F", "2i", 0.4047, 0.7182, 0.4824], ["F", "2i", 0.4343, 0.6701, 0.8762]], "relaxed_in": "r²SCAN", "before_relaxation": {"source": "a calculated one from the Alexandria database", "space_group": "P-1", "cell": {"a": 4.766, "b": 5.186, "c": 9.289, "alpha": 94.54, "beta": 90.27, "gamma": 96.16}, "sites": [["Cs", "1a", 0, 0, 0], ["Hg", "1b", 0, 0, 0.5], ["Pd", "2i", 0.478, 0.5003, 0.3024], ["F", "2i", 0.1329, 0.2479, 0.3121], ["F", "2i", 0.1806, 0.2448, 0.711], ["F", "2i", 0.3764, 0.7079, 0.4818], ["F", "2i", 0.4373, 0.6818, 0.8806]]}}, "notes_on_the_results": {"notes": ["DFT reaches this structure both by itself and after a learned potential has taken the relaxation's first steps. No distortion of lower symmetry was looked for, except any that an order of spins or orbitals brings, so the crystal may be unstable against one.", "Through its 6 F, Hg shares corners with 8 Pd. Through its 5 F, Pd shares an edge with 1 Pd, and corners with 4 Hg. That count leaves out Cs.", "The PdF₂ in the mixture lies 2 meV per atom below its usual form, which is in space group P4_2/mnm (COD 2310524).", "The magnetic order is undecided, since the lowest states are too close to rank with confidence.", "The gap depends on the order: in r²SCAN and on the same k-points, another state, with opposed spins and no net moment, has a gap that is 0.08 eV wider.", "The band gap is indirect, from the zone-boundary point k = (0, 0.5, −0.5) to the zone-boundary point k = (0.5, 0, 0.5). Both edges of the gap belong to the minority spin. The least direct gap within one spin lies at the zone-boundary point k = (0.5, 0, 0.5). Here k is in the reciprocal axes of the conventional cell.", "Spin–orbit coupling changes the gap by at most a third, and on average narrows the direct gaps by under a third of the least one, so the bands are taken not to be inverted by it.", "In r²SCAN, a gap as narrow as this crystal's is often half the real one, or less."]}, "run_times": {"relaxation_and_ground_state": ["The learned potential PET-MAD, first guess at the structure, which DFT may not use (12 atoms): 19 s on 4 vCPUs (AMD EPYC).", "r²SCAN single point, 3 runs (12 atoms): from 17 s (96 k-points, light settings) to 27 s (50 k-points, spin-polarised) on 4 vCPUs (Intel Xeon), summing to 70 s.", "r²SCAN single point, 34 runs (spin-polarised): from 8 s (12 atoms, 112 k-points, light settings) to 71 s (24 atoms, 96 k-points) on 16 vCPUs (Intel Xeon), summing to 13 min.", "r²SCAN relaxation, 5 runs (spin-polarised): from 12 s (12 atoms, 50 k-points, 2 steps) to 85 s (12 atoms, 96 k-points, 8 steps) on 16 vCPUs (Intel Xeon), summing to 3.8 min.", "r²SCAN single point with band energies, 4 runs (12 atoms, spin-polarised): from 13 s (60 k-points, bands at 20 k-points) to 48 s (192 k-points, bands at 320 k-points) on 16 vCPUs (Intel Xeon), summing to 2.2 min.", "r²SCAN+SOC single point with band energies, 2 runs (12 atoms, 60 k-points): 35 s (with a search for the band edges over many further k-points) and 45 s (bands at 20 k-points) on 16 vCPUs (Intel Xeon).", "Together these used 5.6 vCPU-hours."]}}